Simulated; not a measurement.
{"subject": "GaN with In on 1.39% of the Ga sites (6.1×10²⁰ cm⁻³)", "series": ["Dopants on 1.39% of the Ga sites of GaN (6.1×10²⁰ cm⁻³)", "In on Ga in GaN"], "host": {"name": "GaN", "space_group": "P6_3mc", "conventional_vectors_ang": {"a": [1.592, 2.757, 0.0], "b": [1.592, -2.757, 0.0], "c": [0.0, 0.0, -5.184]}, "about": "Its lattice was relaxed beforehand in our DFT code, with r²SCAN.", "conduction_edge_at": "Γ", "valence_edge_at": "Γ"}, "cell": {"about": "One neutral dopant in a periodic cell with the undoped lattice, so the dopants form an ordered array, all of them substitutional, with no pairs, clusters or compensating defects. It doesn't show whether so much can be dissolved, or how much of it would be active in a real sample. In particular, one neutral dopant can't form a negative DX centre by taking another's electron.", "formula": "Ga71N72In", "nearest_dopants_apart_ang": 11.0, "vectors_ang": [[0.0, 11.029, 0.0], [-9.552, 5.515, 0.0], [0.0, 0.0, 15.553]]}, "structure": {"method": "r²SCAN in VASP 6.6.1 (our patched build), on a k-mesh of 3×3×3, through Γ, with our own optimiser. PBEsol first relaxed 6 starts with no symmetry in a cell of 72 atoms: the dopant on its site, with its neighbours moved out or in, with a bond broken in either of two ways, and shaken. r²SCAN then relaxed the lowest few there, each with the symmetry that it nearly had, and the best once more with no symmetry and a bond stretched. The lowest, and up to three others that might be lower at this concentration, were then relaxed in this cell. A form with less symmetry is taken only if it's lower by about 0.03 eV. In r²SCAN, a dopant whose valence differs from the replaced atom's began with a moment, and unless one is given lost it, or was lower without it. A hybrid's own relaxation, which wasn't run, might trap a carrier that this leaves free.", "site": "Ga site, beside 4 N", "point_group": "3m", "keeps_the_site's_symmetry": true, "dopant's_move_ang": 0.0, "bonds_ang": ["N 2.101", "N 2.101", "N 2.101", "N 2.111"], "the_replaced_atom's_bonds_ang": ["N 1.946", "N 1.946", "N 1.946", "N 1.954"], "atoms_near_the_dopant_ang": ["In 0.000 0.000 0.000", "N 0.000 1.986 -0.687", "N -1.720 -0.993 -0.687", "N 1.720 -0.993 -0.687", "N 0.000 0.000 2.111", "N 0.000 0.000 -3.205", "Ga 0.000 1.868 -2.618", "Ga -1.618 -0.934 -2.618", "Ga 1.618 -0.934 -2.618", "Ga -1.605 2.794 0.000", "Ga 3.222 -0.007 0.000", "Ga 1.605 2.794 0.000", "Ga -1.617 -2.786 0.000", "Ga -3.222 -0.007 0.000", "Ga 1.617 -2.787 0.000", "Ga 0.000 1.858 2.634", "Ga -1.610 -0.929 2.634", "Ga 1.609 -0.929 2.634", "N 3.176 1.834 -0.638", "N 0.000 -3.668 -0.638", "N -3.176 1.834 -0.638", "N -1.590 2.759 1.957", "N 3.185 -0.003 1.957", "N 1.590 2.759 1.957", "N -1.595 -2.757 1.957", "N -3.185 -0.002 1.957", "N 1.595 -2.757 1.957"]}, "lattice_strain": {"method": "r²SCAN in VASP 6.6.1 (our patched build): the doped cell's stress, less the undoped cell's and corrected for the plane waves' cutoff and the forces left on its atoms, over the host's stiffness. This is the strain that would free the cell, to first order, averaged over the dopant's orientations. It includes the free carriers' own effect. The bands below are at the undoped lattice, and the gap's further change is the undoped host's under this strain, in r²SCAN.", "known_error": "Against measured lattices, for 17 dopants in Si, Ge, diamond, GaAs, GaSb and two oxides, the median error in the strain over the dopants' density was 0.25 Å³, or 9%, with every sign right, which passed our check. In those oxides, Nb's in SrTiO₃ was 1% too large, and Sn's in In₂O₃ 37% too small. It has no layered host.", "mean_linear_strain_percent": 0.148, "by_axis_percent": {"across c": 0.149, "along c": 0.145}, "linear_strain_over_the_dopants'_density_ang3": 2.42, "gap's_further_change_eV": -0.03}, "bands": {"method": "Each method is a self-consistent run in VASP 6.6.1 (our patched build) on the structure above, with a Gaussian smearing of 0.08 eV and no spin–orbit coupling. Our own script unfolds its orbitals by projecting them on the host's Bloch states. A doped cell's band edge is where most of the weight of the host's edge state has gone, so the dopant's own states may lie in the gap beyond it. Where the dopant splits degenerate states, an edge or valley is the mean of those that fold onto one k-point of the cell. Changes are from the same cell with no dopant, and an edge's own shift is against the mean potential at the cores of the host's atoms beyond the dopant's neighbours. A share on an atom is that of the weight within all the atoms' spheres. Carriers count as free where over half of their orbital (or 35%, if that gives a whole number of them) lies on the host's few states nearest the edge, or nearly all on its nearest dozen, and the edge itself holds some. Two filled orbitals that share one such state evenly count as one. The plane waves reach 430 eV, with the PAW files Ga_d_GW, In_d_GW and N_GW. The array folds host states near the conduction edge onto each other, and the dopant's self-consistent potential mixes them. The scattering potential is the root-mean-square matrix element between those that first become nearly level, about 0.65 eV from the edge and 0.40 Å⁻¹ apart, times the cell's volume. Where a second band is nearly level at the same wavevector, the mean includes the element with it too, which may be zero by symmetry. In the Born approximation the rate of scattering between them goes as its square. It isn't a mobility, and says nothing of scattering between other states. It's left out where the dopant mixes them strongly with further levels.", "known_error": "For 11 isovalent dopants in tetrahedral hosts and In₂O₃, HSE06's change of gap, with the lattice free, always had the measured sign, and a median error of 0.02 eV, or 18% (15 to 34% in the meta-GGAs). It missed our check on the differences between one host's dopants. In our tests on F in ZnO and Al in Si, a cutoff of 620 eV with finer grids moved the meta-GGAs' change of gap, Fermi level and mass by at most 1%. For Al in 54 atoms of Si, a finer k-mesh moved HSE06's by 3%, 1% and under 1%. The array's shape matters. For 147 dopants in two shapes of cell, scaled to one concentration, r²SCAN's change of gap differed by a median of 0.012 eV (28% of it), and for one in ten by over 0.04 eV, or more than its own size. ", "r²SCAN, a meta-GGA": {"k_mesh": "3×3×3, through Γ", "spin": "It was run without spin.", "outcome": "It gives no free carriers.", "undoped_gap_eV": 2.326, "gap_change_eV": -0.022, "conduction_edge": {"shift_eV": -0.017, "weight_kept_percent": 100, "on_the_dopant_percent": 1.4}, "valence_edge": {"shift_eV": 0.005, "weight_kept_percent": 99, "on_the_dopant_percent": 0.5}, "gap_between_the_cell's_filled_and_empty_bands_at_the_k_points_run_eV": 2.302, "conduction_band_at_the_level_that_one_electron_for_each_dopant_would_reach": {"slope_over_the_undoped_band's": 0.99, "with_only_the_seven_nearest_put_down_to_the_array": 0.99, "with_the_array's_own_slowing": 0.99, "weight_kept_percent": 99, "on_the_dopant_percent": 1.6, "mostly_in_its_shell": "s", "on_the_replaced_atom_when_undoped_percent": 0.5}, "scattering_potential_for_electrons_eV_ang3": 42.0}, "TASK, a meta-GGA made for band gaps": {"k_mesh": "3×3×3, through Γ", "spin": "It was run without spin.", "outcome": "It gives no free carriers.", "undoped_gap_eV": 2.982, "gap_change_eV": -0.027, "conduction_edge": {"shift_eV": -0.021, "weight_kept_percent": 100, "on_the_dopant_percent": 1.1}, "valence_edge": {"shift_eV": 0.005, "weight_kept_percent": 99, "on_the_dopant_percent": 0.5}, "gap_between_the_cell's_filled_and_empty_bands_at_the_k_points_run_eV": 2.954, "conduction_band_at_the_level_that_one_electron_for_each_dopant_would_reach": {"slope_over_the_undoped_band's": 0.99, "with_only_the_seven_nearest_put_down_to_the_array": 0.99, "with_the_array's_own_slowing": 0.99, "weight_kept_percent": 99, "on_the_dopant_percent": 1.4, "mostly_in_its_shell": "s", "on_the_replaced_atom_when_undoped_percent": 0.5}, "scattering_potential_for_electrons_eV_ang3": 48.0}, "LAK, a meta-GGA made for gaps and bonding": {"k_mesh": "3×3×3, through Γ", "spin": "It was run without spin.", "outcome": "It gives no free carriers.", "undoped_gap_eV": 2.699, "gap_change_eV": -0.023, "conduction_edge": {"shift_eV": -0.018, "weight_kept_percent": 100, "on_the_dopant_percent": 1.4}, "valence_edge": {"shift_eV": 0.005, "weight_kept_percent": 99, "on_the_dopant_percent": 0.6}, "gap_between_the_cell's_filled_and_empty_bands_at_the_k_points_run_eV": 2.674, "conduction_band_at_the_level_that_one_electron_for_each_dopant_would_reach": {"slope_over_the_undoped_band's": 0.99, "with_only_the_seven_nearest_put_down_to_the_array": 0.99, "with_the_array's_own_slowing": 0.99, "weight_kept_percent": 99, "on_the_dopant_percent": 1.7, "mostly_in_its_shell": "s", "on_the_replaced_atom_when_undoped_percent": 0.5}, "scattering_potential_for_electrons_eV_ang3": 46.0}, "no_result": {"HSE06": "It wasn't run in this cell."}, "agreement": "The methods agree on the number of free carriers. At the undoped lattice the gap narrows in r²SCAN, TASK and LAK."}, "run_times": ["PBEsol relaxation of a doped cell in VASP, 6 runs (72 atoms): 246 to 399 s each on 8 vCPUs (AMD EPYC).", "r²SCAN relaxation of a doped cell in VASP, 3 runs (72 to 144 atoms): 986 to 4,476 s each on 32 vCPUs (AMD EPYC).", "r²SCAN bands of the doped cell in VASP (144 atoms): 2,737 s on 32 vCPUs (AMD EPYC).", "r²SCAN bands of the undoped cell in VASP (144 atoms): 2,691 s on 32 vCPUs (AMD EPYC).", "TASK bands of the doped cell in VASP (144 atoms): 3,055 s on 32 vCPUs (Intel Xeon).", "TASK bands of the undoped cell in VASP (144 atoms): 1,520 s on 32 vCPUs (AMD EPYC).", "LAK bands of the doped cell in VASP (144 atoms): 2,616 s on 32 vCPUs (AMD EPYC).", "LAK bands of the undoped cell in VASP (144 atoms): 2,446 s on 32 vCPUs (AMD EPYC).", "r²SCAN stress of the doped cell in VASP (144 atoms): 3,306 s on 32 vCPUs (Intel Xeon).", "r²SCAN stress of the undoped cell in VASP (144 atoms): 1,853 s on 32 vCPUs (AMD EPYC)."]}